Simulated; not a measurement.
{"material": "amorphous SiO₂/largely crystalline HfO₂ with an oxide layer of 50% Ge and 50% Li, at 3.6×10¹⁴ cations/cm²", "family": "thinner and thicker dipole layers between amorphous silica and largely crystalline hafnia", "design": {"dopant": "Li", "codopant": "Ge", "share": 50, "cations": 4}, "added_cations_1e14_per_cm2": {"Ge": 1.81, "Li": 1.81}, "method": "Learned potentials made this structure. NEP89 quenched the two films, and PET-MAD relaxed them, and then, with every mass set to 25 u, melted the middle of the stack at 5000 K, held it at 3200 K for 4.5 ps, cooled it to 1400 K in 9 ps and then to 100 K, and relaxed it. r²SCAN at 500 eV (PAW, Γ point, dipole correction) then relaxed it for up to 12 steps, towards 0.12 eV/Å. Atoms tagged 0 stayed where the potentials put them, and those tagged 2 moved as one body. The undoped stacks' and crystalline oxides' values were calculated beforehand in the DFT code, with the same PAW files. A threshold shift is the vacuum step of a blank, which is the same stack with a layer of HfO₂, less this stack's. The blank's layer has as many cations as this one. What HSE06 adds to the blank is taken from a blank with eight. No cell was tested for whether bonds still join the silica to the hafnia.", "check_against_measurements": "At this dose the method failed its check. With La, Al and Y, mean shifts from the blank were 0.165 V off, where predicting no shift gives 0.166, though the three came out in the measured order. From the stack with no layer, which wasn't the check's zero, they were 0.05 V off. The measured values were interpolated or scaled from other doses, and the other elements and quantities are unchecked at this one. No measured shift was compared for Ge. No measured shift was compared for Li.", "limits": "There is no silicon channel, gate metal or fixed charge, and the layer was put at the interface by hand. The potentials have no explicit long-range electrostatics. PET-MAD's energies favour large dipoles more than r²SCAN's do, so it probably exaggerates differences between layers. The slab's free faces can set its gap. The melt's height is fixed by an assumed volume for each oxide, which the added thickness mostly repeats.", "note": "This is one small glass. Its step scatters from glass to glass by 0.6 to 1.2 V, depending on the layer, so only the mean of many is a prediction. A state's shares are as the DFT code divides it among the atoms, and another division would give other shares.", "zero_of_the_shifts": "The blank only adds HfO₂ to HfO₂, which should shift nothing, yet its vacuum step lies 0.21 ± 0.05 V from that of the stack with no layer, for an unknown cause. So the zero of these shifts is unsure by about that much, and those from the blank were mostly more negative than the measured ones.", "threshold_shift_of_all_cells_V": {"mean": -0.476, "standard_error": 0.076, "cells": 126, "mean_from_the_stack_with_no_layer": -0.257}, "r2SCAN": {"vacuum_step_hafnia_less_silica_eV": 1.085, "slab_gap_eV": 2.112, "highest_filled_state_shares": {"O": 0.95, "Si": 0.0, "Hf": 0.05, "Li": 0.0, "Ge": 0.0}, "lowest_empty_state_shares": {"O": 0.54, "Si": 0.45, "Hf": 0.0, "Li": 0.0, "Ge": 0.0}, "threshold_shift_V": -2.938, "largest_force_left_eV_per_angstrom": 0.341, "dopants": {"Ge": {"effective_coordination_number": 3.96, "oxygen_bond_angstrom": 1.747, "share_of_its_oxygens_on_Si": 0.5, "share_of_its_oxygens_on_Hf": 0.5}, "Li": {"effective_coordination_number": 3.42, "oxygen_bond_angstrom": 1.982, "share_of_its_oxygens_on_Si": 0.0, "share_of_its_oxygens_on_Hf": 1.0}}, "Si_O_Si_bridges": 43, "oxygens_on_one_Si": 9, "O_O_bonds": 0}, "structure_from_the_learned_potentials": {"cell_angstrom": [10.5, 10.5, 27.0], "elements": "O O O O Si O Si O O O O O Si O O Si Si Si O Si Si O O O Si O Si O O Si O O O Si O O O O O Si Si O O Si O O O O O Si Si O O O O O O Si Si O Si O O O Si Si O O Si O O Si O O Hf Hf O O O O O O O O O Hf Hf O Hf O Hf Hf Hf Hf O O Hf O Hf O O O O O O O O Hf Hf O Hf Hf Hf O O O Hf O O O O O O Hf O Hf O O O O O O Hf Hf O O O Hf O O O O Hf Hf O O O Li O Li Ge O Ge", "tags": "101100001101111010111001000011101101111100010001011101000000111001010010112112121122211212111222212212111212222211222221211211111212212111122212111111111", "positions_angstrom": [[3.164, 7.407, 10.63], [8.443, 6.073, 7.581], [6.51, 1.158, 13.322], [9.383, 8.649, 14.523], [9.724, 2.888, 8.062], [2.887, 0.908, 7.767], [4.263, 3.494, 6.735], [10.034, 6.24, 5.571], [0.764, 9.375, 9.823], [1.06, 0.536, 11.818], [4.219, 4.968, 6.068], [0.433, 5.819, 11.929], [3.622, 1.734, 8.962], [4.647, 5.606, 10.348], [2.894, 5.259, 12.244], [7.697, 0.242, 5.592], [1.935, 1.926, 11.702], [8.454, 5.959, 5.948], [3.917, 10.391, 14.258], [1.604, 4.874, 11.324], [5.361, 3.876, 14.987], [3.634, 6.554, 7.93], [2.22, 6.694, 5.765], [9.156, 0.171, 11.075], [1.938, 1.7, 6.68], [7.77, 4.581, 5.358], [6.352, 8.117, 5.852], [4.83, 7.526, 5.707], [9.475, 6.665, 10.049], [5.869, 0.278, 10.299], [8.436, 2.606, 12.108], [3.028, 2.708, 5.979], [8.922, 8.754, 8.649], [9.473, 5.825, 8.748], [8.655, 2.882, 6.875], [9.219, 2.148, 9.416], [5.039, 10.281, 11.572], [6.388, 3.632, 13.768], [2.866, 1.82, 10.371], [8.482, 1.64, 10.8], [7.491, 9.409, 8.235], [9.236, 10.458, 5.148], [0.541, 7.594, 7.666], [0.079, 9.91, 11.223], [6.641, 9.567, 5.12], [3.904, 3.24, 8.327], [10.012, 4.357, 8.697], [6.72, 9.585, 9.617], [6.643, 8.289, 7.434], [3.358, 6.213, 9.477], [7.491, 2.406, 13.477], [6.129, 4.002, 16.398], [7.672, 0.173, 7.226], [10.365, 8.449, 11.927], [0.144, 10.117, 7.433], [0.609, 8.67, 5.265], [5.844, 3.1, 6.564], [0.024, 8.908, 8.514], [0.727, 7.261, 6.066], [7.322, 1.73, 5.04], [9.805, 6.932, 11.692], [1.119, 3.334, 11.408], [2.007, 5.282, 9.753], [1.306, 0.767, 5.508], [0.179, 10.134, 5.803], [3.969, 6.368, 11.68], [0.671, 2.4, 7.481], [8.487, 6.683, 12.528], [3.73, 6.478, 6.332], [7.495, 7.1, 5.306], [4.934, 0.852, 9.13], [7.357, 3.101, 5.946], [5.22, 7.485, 15.92], [4.728, 7.025, 12.924], [7.554, 7.126, 21.532], [0.778, 3.569, 17.675], [2.498, 2.421, 17.821], [8.702, 1.876, 21.96], [7.686, 5.569, 18.201], [9.028, 3.627, 20.147], [7.808, 1.694, 17.935], [10.405, 8.907, 18.358], [3.451, 5.372, 21.957], [1.054, 3.623, 19.954], [1.015, 8.875, 21.912], [1.234, 10.458, 17.87], [9.203, 8.743, 16.641], [8.703, 8.874, 21.96], [9.245, 1.583, 16.379], [6.302, 3.628, 19.947], [7.785, 7.732, 14.115], [3.956, 9.177, 16.459], [4.03, 3.639, 17.616], [7.554, 3.626, 21.533], [3.457, 8.879, 21.956], [6.261, 8.877, 21.901], [4.893, 8.878, 20.427], [2.55, 0.164, 16.333], [10.145, 8.876, 20.438], [3.456, 1.876, 21.956], [9.178, 3.618, 17.046], [3.773, 3.626, 20.139], [8.017, 10.398, 16.259], [2.796, 7.733, 15.07], [10.498, 5.403, 18.38], [3.778, 7.126, 20.147], [7.643, 8.658, 18.033], [4.893, 1.878, 20.426], [7.557, 0.125, 21.533], [1.012, 1.877, 21.915], [10.145, 1.877, 20.439], [2.307, 3.624, 21.537], [6.643, 10.49, 17.794], [0.156, 7.189, 16.367], [9.026, 7.129, 20.142], [6.257, 5.377, 21.904], [2.307, 7.126, 21.538], [6.304, 7.124, 19.945], [1.056, 7.129, 19.953], [4.368, 5.121, 14.74], [3.777, 0.129, 20.14], [4.965, 5.375, 18.333], [6.397, 8.999, 13.701], [2.312, 0.126, 21.538], [2.435, 8.651, 17.801], [6.418, 7.032, 17.744], [5.299, 0.101, 16.439], [10.489, 1.697, 18.285], [5.223, 2.214, 18.338], [1.009, 5.38, 21.905], [2.327, 5.052, 17.365], [8.699, 5.379, 21.956], [4.89, 5.376, 20.429], [7.264, 3.643, 18.032], [6.261, 1.879, 21.9], [5.092, 8.777, 18.248], [0.868, 2.52, 15.764], [2.587, 1.697, 15.083], [7.822, 7.088, 16.007], [9.03, 0.126, 20.147], [1.055, 0.125, 19.958], [6.304, 0.125, 19.947], [1.391, 6.848, 17.832], [10.141, 5.379, 20.432], [6.92, 1.48, 10.496], [10.492, 10.403, 16.312], [8.506, 2.275, 14.682], [9.136, 5.654, 16.955], [2.614, 2.087, 13.127], [0.841, 7.978, 14.781], [5.367, 10.347, 13.329], [4.172, 2.84, 15.54], [4.197, 6.833, 14.635]]}, "structure_after_r2SCAN": {"cell_angstrom": [10.5, 10.5, 27.0], "elements": "O O O O Si O Si O O O O O Si O O Si Si Si O Si Si O O O Si O Si O O Si O O O Si O O O O O Si Si O O Si O O O O O Si Si O O O O O O Si Si O Si O O O Si Si O O Si O O Si O O Hf Hf O O O O O O O O O Hf Hf O Hf O Hf Hf Hf Hf O O Hf O Hf O O O O O O O O Hf Hf O Hf Hf Hf O O O Hf O O O O O O Hf O Hf O O O O O O Hf Hf O O O Hf O O O O Hf Hf O O O Li O Li Ge O Ge", "tags": "101100001101111010111001000011101101111100010001011101000000111001010010112112121122211212111222212212111212222211222221211211111212212111122212111111111", "positions_angstrom": [[3.229, 7.419, 10.593], [8.443, 6.073, 7.581], [7.108, 1.292, 13.382], [10.123, 8.638, 14.502], [9.724, 2.888, 8.062], [2.887, 0.908, 7.767], [4.263, 3.494, 6.735], [10.034, 6.24, 5.571], [0.855, 9.361, 9.77], [1.208, 0.483, 11.844], [4.219, 4.968, 6.068], [0.643, 5.769, 11.876], [3.664, 1.723, 8.955], [4.826, 5.717, 10.309], [3.158, 5.365, 12.302], [7.697, 0.242, 5.592], [2.188, 1.812, 11.808], [8.454, 5.959, 5.948], [4.742, 10.331, 14.347], [1.874, 4.832, 11.43], [6.295, 4.025, 14.926], [3.634, 6.554, 7.93], [2.22, 6.694, 5.765], [9.303, 0.07, 11.015], [1.938, 1.7, 6.68], [7.77, 4.581, 5.358], [6.352, 8.117, 5.852], [4.83, 7.526, 5.707], [9.454, 6.6, 10.132], [6.024, 0.426, 10.295], [8.989, 2.558, 12.003], [3.028, 2.708, 5.979], [8.923, 8.731, 8.631], [9.407, 5.8, 8.808], [8.655, 2.882, 6.875], [9.373, 2.035, 9.351], [5.311, 10.524, 11.652], [7.351, 3.742, 13.756], [2.921, 1.738, 10.354], [8.718, 1.57, 10.77], [7.491, 9.409, 8.235], [9.236, 10.458, 5.148], [0.541, 7.594, 7.666], [0.241, 9.857, 11.221], [6.641, 9.567, 5.12], [3.904, 3.24, 8.327], [10.012, 4.357, 8.697], [6.754, 9.654, 9.611], [6.643, 8.289, 7.434], [3.46, 6.198, 9.489], [8.264, 2.401, 13.492], [7.046, 4.121, 16.35], [7.672, 0.173, 7.226], [10.54, 8.379, 11.856], [0.144, 10.117, 7.433], [0.609, 8.67, 5.265], [5.844, 3.1, 6.564], [0.024, 8.908, 8.514], [0.727, 7.261, 6.066], [7.322, 1.73, 5.04], [9.982, 6.858, 11.755], [1.472, 3.296, 11.681], [2.226, 5.151, 9.822], [1.306, 0.767, 5.508], [0.179, 10.134, 5.803], [4.164, 6.496, 11.648], [0.671, 2.4, 7.481], [8.796, 6.603, 12.769], [3.73, 6.478, 6.332], [7.495, 7.1, 5.306], [5.06, 0.977, 9.126], [7.357, 3.101, 5.946], [6.344, 7.81, 15.409], [4.976, 7.296, 12.749], [8.668, 7.206, 21.502], [1.812, 3.661, 17.654], [3.539, 2.572, 17.781], [9.816, 1.956, 21.93], [8.763, 5.594, 18.234], [10.142, 3.708, 20.117], [8.874, 1.768, 17.876], [11.467, 8.955, 18.318], [4.566, 5.452, 21.927], [2.168, 3.703, 19.924], [2.129, 8.956, 21.882], [2.243, 10.517, 17.854], [10.208, 8.798, 16.619], [9.818, 8.954, 21.93], [10.282, 1.66, 16.302], [7.417, 3.708, 19.917], [8.38, 7.888, 14.267], [4.985, 9.3, 16.44], [5.062, 3.764, 17.591], [8.669, 3.706, 21.503], [4.572, 8.96, 21.926], [7.376, 8.958, 21.871], [6.008, 8.958, 20.396], [3.648, 0.344, 16.46], [11.26, 8.957, 20.408], [4.571, 1.957, 21.926], [10.197, 3.69, 16.948], [4.888, 3.706, 20.109], [9.044, 10.456, 16.22], [3.687, 7.685, 15.33], [11.575, 5.489, 18.338], [4.892, 7.207, 20.117], [8.729, 8.771, 18.079], [6.008, 1.958, 20.396], [8.671, 0.205, 21.503], [2.127, 1.958, 21.884], [11.259, 1.957, 20.409], [3.421, 3.705, 21.506], [7.701, 10.575, 17.757], [1.122, 7.245, 16.337], [10.141, 7.209, 20.111], [7.371, 5.457, 21.874], [3.421, 7.206, 21.507], [7.418, 7.205, 19.915], [2.17, 7.209, 19.923], [5.452, 5.326, 14.502], [4.891, 0.209, 20.11], [6.043, 5.5, 18.291], [7.249, 9.118, 13.204], [3.426, 0.206, 21.508], [3.484, 8.758, 17.805], [7.532, 7.089, 17.817], [6.364, 0.186, 16.38], [11.54, 1.78, 18.242], [6.302, 2.332, 18.276], [2.124, 5.461, 21.875], [3.391, 5.161, 17.303], [9.814, 5.459, 21.926], [6.005, 5.456, 20.398], [8.276, 3.699, 17.968], [7.375, 1.959, 21.87], [6.166, 8.812, 18.154], [1.834, 2.564, 15.744], [3.52, 1.74, 15.081], [8.754, 7.153, 16.125], [10.144, 0.206, 20.117], [2.17, 0.205, 19.927], [7.419, 0.206, 19.917], [2.441, 6.958, 17.757], [11.255, 5.46, 20.402], [7.143, 1.566, 10.482], [11.538, 10.45, 16.238], [9.401, 2.196, 14.574], [10.179, 5.713, 16.936], [3.08, 1.794, 13.114], [1.775, 7.951, 14.767], [6.083, 10.389, 13.264], [5.052, 3.024, 15.388], [5.041, 6.999, 14.516]]}, "run_times": ["melt and quench of 2 cells with the learned potential PET-MAD, 64 runs (153 atoms): 1,897 to 5,195 s each on 4 vCPUs (AMD EPYC, Intel Xeon).", "r²SCAN relaxation, 127 runs (153 atoms): 91 to 842 s each on 16 vCPUs (AMD EPYC, Intel Xeon).", "HSE06 single point, 4 runs (153 atoms): 380 to 517 s each on 16 vCPUs (AMD EPYC)."]}